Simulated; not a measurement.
{"material": "amorphous Ge₁₅Te₈₅", "family": "infrared chalcogenide glasses", "design": {"base": "Te", "second": "Ge", "second_percent": 15, "third": null, "third_percent": 0, "fourth": null, "fourth_percent": 0}, "nominal_atomic_percent": {"Ge": 15.0, "Te": 85.0}, "method": "One cell of this glass, which learned potentials quenched from the melt and DFT then relaxed. One cell's values scatter about the glass's. The melts were cooled under a load, which was chosen to bring six trial glasses near their measured densities. So fast a quench leaves more disorder than a real glass has, and the composition may really crystallise or unmix. VASP then calculated the cells in r²SCAN+rVV10 at one k-point, without spin. A cell counts as relaxed if no force is over 0.15 eV/Å. A learned potential proposes how the ions follow a strain or a field, and directions in which it slides are pinned. That can leave one cell's modulus a fifth too high. The moduli are Voigt's averages, an upper bound. Neighbours are counted within 0.4 Å of the sum of their covalent radii but not across four-membered rings, and their means are over the atoms. The mean bond length averages each kind of bond's median. The formation energy is from the elements' crystals and molecules, whose runs had their own cutoff and k-meshes, with no correction. The electrons' responses are plain r²SCAN's. The spectrum is of independent electrons on a finer mesh, with the empty bands raised by HSE06's shift. Tauc's line is fitted where α is 100,000 to 400,000 per cm. The index is at 1550 nm, from that spectrum alone. The index leaves out the defects' absorption, below the Tauc gap or under 0.25 eV in r²SCAN. A nearly gapless cell's index can be a fifth from the others'.", "check_against_measurements": {"summary": "Against measurements on chalcogenide films and glasses, this method's mean error, and its root-mean-square error in a change, were: density 3% low and 4% (32 cases, and 1 with no value); Young's modulus 14% low and 20% (32 cases); index 7% high and 11% (18 cases); dielectric constant κ 4% high and 24% (8 cases, and 2 with no value); Tauc gap 22% low and 29% (27 cases). Over amorphous materials of all sorts, they were 1% high and 2% for 50 bond lengths, and 1% high and 13% for 53 coordination numbers. Between like materials the Tauc gap did no better than predicting no change. There were too few cases to judge dielectric constant κ. No formation energy or thermal conductivity was compared.", "properties": {"density": {"bar": "met", "least_change_taken_as_resolved": "10%"}, "Young's modulus": {"bar": "missed, with an error in a change of 20%, against a bar of 13% and 44% for predicting no change", "least_change_taken_as_resolved": "22%"}, "refractive index": {"bar": "missed, with an error in a change of 11%, against a bar of 3.5% and 22% for predicting no change", "least_change_taken_as_resolved": "13%"}, "mean bond length": {"bar": "missed, with an error in a change of 2.7% among films, against a bar of 2% and 22% for predicting no change", "least_change_taken_as_resolved": "4%"}, "mean coordination number": {"bar": "missed, with an error in a change of 13% (15% among films), against a bar of 10% and 69% for predicting no change", "least_change_taken_as_resolved": "17%"}}, "failed": {"Tauc gap, between like materials": "an error in a change of 29%, against a bar of 9% and 24% for predicting no change"}}, "atoms_in_the_cell": {"Ge": 15, "Te": 85}, "density_g_per_cm3": 5.505, "youngs_modulus_gpa": 16.936, "mean_coordination": 2.42, "mean_bond_length_angstrom": 2.753, "formation_energy_ev_per_atom": 0.1, "bulk_modulus_gpa": 14.245, "shear_modulus_gpa": 6.505, "failures": [], "structure_from_the_learned_potential": {"cubic_cell_side_angstrom": 15.078, "positions_angstrom": {"Ge": [[0.657, 14.87, 1.653], [12.928, 7.457, 10.548], [6.874, 11.544, 8.583], [13.206, 3.091, 8.274], [14.976, 3.103, 2.858], [13.691, 0.21, 11.415], [9.766, 10.427, 0.815], [12.514, 9.918, 13.222], [13.785, 7.043, 2.226], [13.941, 14.659, 4.428], [0.204, 6.144, 12.928], [3.219, 14.582, 13.606], [11.2, 3.577, 2.454], [2.647, 3.43, 10.835], [8.222, 4.584, 3.672]], "Te": [[8.707, 9.471, 2.972], [4.857, 13.692, 7.801], [8.982, 6.038, 5.685], [11.118, 3.806, 9.892], [14.538, 9.448, 1.394], [5.463, 12.104, 2.663], [12.191, 13.036, 7.986], [11.905, 2.377, 6.125], [0.258, 1.508, 5.62], [8.133, 0.039, 9.606], [7.612, 1.037, 13.906], [5.779, 9.429, 11.022], [1.907, 2.097, 1.347], [8.812, 13.287, 7.618], [0.115, 6.884, 4.433], [4.045, 6.173, 12.757], [9.439, 2.752, 7.88], [9.688, 9.657, 6.646], [9.496, 5.716, 1.561], [2.589, 4.098, 7.237], [8.999, 6.371, 11.518], [10.886, 8.436, 14.62], [0.543, 13.684, 14.404], [3.103, 1.819, 8.84], [14.951, 13.163, 7.983], [11.491, 7.555, 3.3], [8.099, 12.165, 4.273], [2.848, 0.666, 4.709], [14.996, 4.995, 7.902], [14.192, 10.576, 4.926], [11.464, 12.158, 1.827], [0.194, 1.314, 13.219], [7.8, 11.56, 14.574], [3.566, 5.684, 9.974], [9.392, 13.879, 2.346], [9.427, 12.652, 12.587], [14.608, 1.021, 9.109], [5.468, 0.031, 2.947], [5.477, 8.527, 0.504], [2.73, 8.447, 0.984], [3.338, 12.342, 9.785], [5.889, 3.771, 6.486], [11.167, 0.697, 11.835], [7.885, 8.738, 12.71], [0.493, 12.751, 3.543], [6.26, 2.577, 1.162], [8.143, 3.724, 12.704], [11.895, 9.824, 10.729], [6.951, 14.672, 5.355], [3.113, 11.824, 1.072], [12.531, 5.97, 12.613], [0.413, 7.829, 10.664], [3.893, 2.947, 13.063], [4.256, 12.119, 13.654], [6.853, 3.744, 9.165], [13.683, 12.693, 11.151], [10.074, 1.629, 0.607], [13.219, 0.625, 2.131], [11.67, 13.771, 5.333], [6.878, 13.098, 11.167], [7.086, 5.015, 14.905], [12.34, 9.02, 7.155], [5.619, 9.174, 3.29], [11.796, 2.533, 13.777], [8.796, 9.5, 9.244], [2.195, 14.527, 11.085], [3.44, 10.013, 6.769], [6.083, 6.65, 6.28], [3.531, 8.953, 12.514], [5.435, 0.772, 12.017], [7.556, 6.572, 9.037], [0.108, 3.741, 11.426], [14.987, 9.169, 13.679], [11.873, 6.485, 8.345], [2.504, 5.635, 0.835], [13.745, 4.855, 0.864], [6.284, 9.887, 6.339], [2.999, 13.183, 5.773], [5.663, 4.626, 3.192], [12.343, 12.511, 13.696], [0.407, 10.348, 7.361], [2.836, 9.165, 4.041], [9.191, 2.222, 3.957], [11.771, 5.124, 4.961], [1.942, 5.021, 3.578]]}}, "structure_relaxed_by_dft": {"cubic_cell_side_angstrom": 15.326, "positions_angstrom": {"Ge": [[0.385, 15.053, 1.608], [13.071, 7.296, 10.787], [7.009, 11.755, 8.765], [13.771, 2.683, 7.381], [15.224, 3.08, 2.859], [13.892, 0.202, 11.437], [10.04, 10.596, 0.789], [12.756, 9.955, 13.253], [14.041, 7.11, 2.154], [14.102, 14.982, 4.635], [0.005, 6.05, 13.273], [3.035, 14.807, 13.879], [11.371, 3.612, 2.378], [2.604, 3.57, 10.947], [8.453, 4.872, 3.668]], "Te": [[8.914, 9.606, 2.908], [4.954, 13.968, 8.057], [9.168, 6.244, 5.734], [11.287, 3.568, 10.177], [14.734, 9.511, 1.215], [5.551, 12.512, 2.866], [12.535, 13.256, 8.285], [11.411, 2.422, 5.962], [0.237, 1.612, 5.695], [7.998, 0.1, 9.968], [7.686, 1.219, 13.978], [5.98, 9.798, 11.417], [1.87, 1.861, 1.458], [9.017, 13.6, 8.062], [0.313, 7.105, 4.272], [4.122, 6.362, 12.76], [9.272, 3.01, 8.389], [9.957, 10.201, 6.887], [9.786, 5.865, 1.517], [2.384, 4.156, 7.306], [9.113, 6.651, 11.717], [11.076, 8.585, 14.756], [0.446, 13.785, 14.683], [3.095, 1.98, 8.932], [15.299, 13.332, 7.905], [11.717, 7.598, 3.178], [8.346, 12.416, 4.435], [3.693, 0.969, 5.017], [15.048, 4.943, 7.985], [14.064, 9.993, 5.262], [11.816, 12.265, 1.796], [0.136, 1.373, 13.251], [8.122, 11.891, 14.905], [3.573, 5.823, 10.044], [9.835, 14.02, 2.533], [9.514, 12.852, 12.688], [14.909, 0.936, 9.136], [5.812, 0.291, 3.356], [5.488, 8.818, 0.547], [2.765, 8.438, 1.073], [3.513, 12.666, 10.078], [5.962, 3.934, 6.958], [11.347, 0.782, 11.879], [8.042, 9.009, 13.053], [0.603, 13.323, 3.619], [6.297, 2.963, 1.209], [8.314, 3.79, 12.882], [12.354, 9.825, 10.704], [7.485, 14.832, 5.729], [3.208, 12.218, 1.341], [12.59, 6.003, 12.97], [0.324, 7.479, 10.867], [3.828, 3.119, 13.185], [4.334, 12.488, 14.16], [6.758, 4.046, 9.621], [13.963, 12.889, 11.327], [10.071, 1.448, 0.506], [13.31, 0.603, 2.284], [11.948, 13.814, 5.582], [6.862, 13.378, 11.57], [7.226, 5.167, 15.082], [12.272, 8.548, 6.854], [5.835, 9.529, 3.25], [11.989, 2.304, 14.119], [9.03, 9.731, 9.419], [2.172, 14.779, 11.296], [3.653, 10.511, 6.679], [6.347, 6.63, 6.295], [3.638, 9.103, 12.698], [5.296, 0.841, 12.265], [7.732, 6.933, 9.285], [15.311, 3.686, 11.532], [15.211, 9.082, 13.806], [11.993, 6.014, 8.758], [2.454, 5.707, 0.801], [13.933, 4.805, 0.887], [6.473, 10.318, 6.429], [3.188, 13.659, 5.878], [5.897, 4.992, 3.197], [12.533, 12.558, 13.795], [0.376, 10.571, 7.426], [3.081, 9.173, 4.212], [9.188, 2.377, 3.897], [11.969, 5.069, 4.803], [1.957, 4.967, 3.485]]}}, "run_times": ["melt and quench on a learned NEP in LAMMPS, and an anneal on PET-MAD-S 1.6, 6 runs (100 atoms): 1,065 to 1,109 s each on 4 vCPUs (AMD EPYC).", "r²SCAN+rVV10 relaxation in VASP, 6 runs (100 atoms): 1,198 to 3,323 s each on 16 vCPUs (AMD EPYC, Intel Xeon).", "a step, with no result, 4 runs: 62 to 9,952 s each on 16 vCPUs (AMD EPYC, Intel Xeon).", "r²SCAN+rVV10 elastic constants in VASP, 6 runs (100 atoms): 978 to 1,818 s each on 16 vCPUs (AMD EPYC, Intel Xeon).", "HSE06 levels in VASP, 4 runs (100 atoms): 184 to 229 s each on 16 vCPUs (AMD EPYC, Intel Xeon).", "r²SCAN optical spectrum in VASP, 4 runs (100 atoms): 451 to 841 s each on 16 vCPUs (AMD EPYC, Intel Xeon)."]}